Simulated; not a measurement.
{"formula": "Na2UTe2O10", "space_group": "C2/m", "property": "electric field gradients and quadrupole couplings", "method": {"name": "r²SCAN", "program": "dft", "known_error": "In our tests on 74 crystals, 83 quadrupole couplings of various elements lay typically 10% from the measured ones, and within 25% four times in five, though small ones can be far off."}, "notes": ["The gradients are for atoms at rest. Vzz is the tensor's principal value of largest size. A coupling is the size of eQVzz/h, for the isotope's tabulated quadrupole moment Q (Stone, IAEA, INDC(NDS)-0833, 2021). A site's number counts its element's sites in the structure's order. The gradients are calculated with harder PAW data than usual, which can change the gradients at elements other than U by about a tenth.", "Spin–orbit coupling is left out, which can move the gradients at and beside U and Te. In our tests it moved some heavy elements' by next to nothing, and Bi's in Bi₂Se₃ by over half.", "The remaining notes are on the crystal's structure and ground state.", "Where empty 5f levels set the gap, that in r²SCAN can be far narrower than a hybrid functional's, and we haven't tested it against measurement.", "With spin–orbit coupling a gap in r²SCAN is usually too narrow, so it needn't be nearer the real one than the gap without."], "caution": "Some of these results are doubtful; see the notes after them.", "structure": {"cell": {"a": 12.559, "b": 3.894, "c": 8.565, "beta": 91.88}, "sites": [["Na", "4i", 0.282, 0, 0.2128], ["U", "2a", 0, 0, 0], ["Te", "4i", 0.4337, 0, 0.6477], ["O", "4i", 0.0486, 0, 0.3109], ["O", "4i", 0.1435, 0, 0.9816], ["O", "4i", 0.2943, 0, 0.693], ["O", "4i", 0.416, 0, 0.422], ["O", "4i", 0.4997, 0, 0.8544]], "relaxed_in": "r²SCAN", "starting_structure": "a calculated one from the Open Quantum Materials Database"}, "values": {"sites": {"Na": {"Vzz_1e21_V_per_m2": -0.83, "asymmetry": 0.44, "isotope": "23Na", "quadrupole_coupling_size_MHz": 2.07, "highest_NQR_line_MHz": 1.07}, "U": {"Vzz_1e21_V_per_m2": 86.6, "asymmetry": 0.94, "Vzz_axis": "along a (towards a neighbouring O)"}, "Te": {"Vzz_1e21_V_per_m2": -21.6, "asymmetry": 0.93}, "O1": {"Vzz_1e21_V_per_m2": 13.8, "asymmetry": 0.65, "isotope": "17O", "quadrupole_coupling_size_MHz": 8.53, "highest_NQR_line_MHz": 2.39}, "O2": {"Vzz_1e21_V_per_m2": 1.09, "asymmetry": 0.71, "isotope": "17O", "quadrupole_coupling_size_MHz": 0.676, "highest_NQR_line_MHz": 0.188}, "O3": {"Vzz_1e21_V_per_m2": 16.0, "asymmetry": 0.0, "isotope": "17O", "quadrupole_coupling_size_MHz": 9.91, "highest_NQR_line_MHz": 2.97}, "O4": {"Vzz_1e21_V_per_m2": 11.5, "asymmetry": 0.94, "isotope": "17O", "quadrupole_coupling_size_MHz": 7.11, "highest_NQR_line_MHz": 1.9}, "O5": {"Vzz_1e21_V_per_m2": 9.3, "asymmetry": 0.47, "isotope": "17O", "quadrupole_coupling_size_MHz": 5.75, "highest_NQR_line_MHz": 1.66}}}, "ground_state": {"method": "r²SCAN", "program": "dft", "energy_above_hull_meV_per_atom": 28, "magnetic_order": "none"}, "notes_on_the_results": {"notes": ["Where the asymmetry is near 1, Vzz's sign and axis say little."]}, "run_times": {"this_property": ["r²SCAN single point with electric field gradients (15 atoms, 200 k-points, 800 eV cutoff): 21 s on 16 vCPUs (AMD EPYC)."]}}